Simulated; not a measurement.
{"formula": "GeO", "space_group": "Pca2_1", "property": "surface energy and band edges", "of": {"face": "(1 2 0)", "termination": "Ge, with O at 0.50 Å beneath it as cut"}, "method": {"name": "r²SCAN+rVV10 on a slab, with HSE06 for the band edges that are marked so", "program": "dft", "known_error": "In our tests on ten faces, ionisation energies were on average 0.4 eV off in HSE06 and 0.8 in r²SCAN, and up to 1.1 and 1.7 too low (MgO), and seven faces' affinities 0.3 and 0.4 eV off on average, and up to 0.9 and 1.2; the surface energy is untested."}, "notes": ["The band edges are the crystal's own, and leave out the face's states in the gap.", "Layers, chains or molecules can stay where the learned potential left them, with forces under the limit, so the outer atoms' moves are unsure.", "The cut breaks 3.7 Ge–O (1.95 Å) bonds per nm², for the two new faces together.", "The slab is bare and stoichiometric. A learned potential (PET-OMat) chose its cut and starting positions, from which r²SCAN+rVV10 relaxed it, with its middle held. A reconstruction may have been missed.", "The remaining notes are on the crystal's structure and ground state.", "The gap in r²SCAN+rVV10 is typically 20 to 30% too narrow, by our tests."], "values": {"surface_energy_J_per_m2": 0.41, "ionisation_energy_eV": 5.07, "electron_affinity_eV": 2.89, "ionisation_energy_hse06_eV": 5.29, "electron_affinity_hse06_eV": 2.58, "gap_at_face_eV": 1.76, "empty_surface_states_below_conduction_bottom_eV": 0.42, "tensile_surface_stress_averaged_over_directions_N_per_m": -0.4, "outer_atoms_move_out_from_slab_middle_A": {"Ge": 0.02}}, "structure": {"cell": {"a": 5.054, "b": 5.268, "c": 4.739}, "sites": [["Ge", "4a", 0.0372, 0.22, 0], ["O", "4a", 0.1232, 0.0951, 0.369]], "relaxed_in": "r²SCAN+rVV10", "starting_structure": "a guess, made by putting other elements into another crystal's structure, and relaxing or resizing it with learned potentials", "slab": {"atoms": 64, "thickness_A": 18.7, "surface_cell": {"a": 4.74, "b": 11.4, "gamma": 90.0}}}, "ground_state": {"method": "r²SCAN+rVV10", "program": "dft", "energy_above_hull_meV_per_atom": 170, "magnetic_order": "none"}, "run_times": {"this_property": ["The learned potential PET-OMat, first guess at the structure, which DFT may not use (8 atoms): 10 s on 4 vCPUs (AMD EPYC).", "The learned potential PET-OMat, screening and relaxations of candidate slabs, 2 runs (at most 128 atoms): 78 s (1 face) and 5.7 min (12 faces) on 16 vCPUs.", "r²SCAN+rVV10 relaxation in a fixed cell, 4 runs (cell with vacuum): from 13 s (24 atoms, 16 k-points, 4 steps) to 82 s (40 atoms, 8 k-points, 10 steps) on 16 vCPUs (AMD EPYC), summing to 3.0 min.", "r²SCAN+rVV10 single point, 5 runs: from 12 s (8 atoms, 100 k-points) to 70 s (32 atoms, 20 k-points, cell with vacuum) on 4 vCPUs (AMD EPYC), summing to 2.7 min.", "r²SCAN+rVV10 single point, 3 runs (cell with vacuum): from 14 s (40 atoms, 6 k-points) to 35 s (64 atoms, 10 k-points) on 16 vCPUs (AMD EPYC), summing to 67 s.", "r²SCAN+rVV10 single point with band energies, 2 runs (cell with vacuum): 35 s (32 atoms, 20 k-points, bands at 28 k-points) and 78 s (64 atoms, 10 k-points, bands at 18 k-points) on 16 vCPUs (AMD EPYC).", "r²SCAN+rVV10 single point with band energies, 2 runs (8 atoms, bands at 1 k-point): 11 s (54 k-points) and 13 s (5×5×5 k-mesh) on 4 vCPUs (AMD EPYC).", "HSE06 single point with band energies (8 atoms, 5×5×5 k-mesh, bands at 2 k-points): 28 s on 16 vCPUs (AMD EPYC).", "HSE06 single point, 2 runs (cell with vacuum): 2.1 min (24 atoms, 9 k-points) and 12 min (40 atoms, 6 k-points) on 16 vCPUs (AMD EPYC).", "Together these used 7.6 vCPU-hours.", "These runs were for 2 cuts of its faces together."]}}